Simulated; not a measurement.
{"formula": "K3(B12H12)Br", "space_group": "R-3m", "property": "lattice thermal conductivity", "of": {"temperature_K": 300}, "method": {"name": "the phonons' Boltzmann equation with three-phonon, four-phonon and isotope scattering, and wave-like tunnelling between branches, on forces from r²SCAN", "program": "The DFT code, phono3py 4.13 and FourPhonon 1.3, with our own scripts for the force constants", "known_error": "In our tests near 300 K, some in PBEsol, crystals that were too anharmonic for this method or had imaginary modes came out at 0.3 to 4 times the measured value."}, "notes": ["The crystal is taken as perfectly ordered, and any mixing of its elements on one kind of site, as in a solid solution, would usually lower the conductivity, and greatly if their masses differ widely.", "An element's sites are numbered in the order in which the structure lists them.", "Wavevectors q are in the reciprocal axes of the conventional cell.", "The remaining notes are on the crystal's structure and ground state.", "The gap in r²SCAN is typically 20 to 30% too narrow, by our tests."], "caution": "Some of these results are doubtful; see the notes after them.", "values": {"conductivity_W_per_m_K": null}, "structure": {"cell": {"a": 9.975, "c": 11.077}, "sites": [["K", "9d", 0.5, 0, 0.5], ["B", "18h", 0.0591, 0.9409, 0.379], ["B", "18h", 0.0959, 0.9041, 0.5289], ["H", "18h", 0.1006, 0.8994, 0.293], ["H", "18h", 0.1638, 0.8362, 0.5513], ["Br", "3a", 0, 0, 0]], "relaxed_in": "r²SCAN", "starting_structure": "a calculated one from the Materials Project"}, "ground_state": {"method": "r²SCAN", "program": "dft", "energy_above_hull_meV_per_atom": 4, "magnetic_order": "none"}, "notes_on_the_results": {"notes": ["The conductivity isn't settled, since at 300 K the calculated widths of its phonons are on average 17.6% of their frequencies, counting none as over 100%, and we trust this perturbation theory only up to 8%. The fitted force constants give no imaginary phonon.", "The solution itself came to 0.61 W/(m K), as a mean over directions. That and the figures below may be far off, and count as no values. In our tests, crystals that were too anharmonic mostly came out at 0.4 to 0.9 times their measured conductivities, but CuI at 4 times. The force constants were fitted to the forces in 50 randomly displaced supercells, with Born charges found by perturbation theory with r²SCAN.", "By direction, the solution came to 0.57 W/(m K) in the plane of a and b, and 0.69 along c.", "The heat capacity is 1.55 MJ/(m³ K). In displacements as large as classical thermal motion's, the cubic forces are 16% of the harmonic ones. The strongest bonds set that figure, which says little of a loosely held atom. Over all the modes, most of which carry little heat, the phonons' widths are on average 17.6% of their frequencies. Four-phonon collisions make 21% of the scattering of those that carry the heat.", "Half of the heat is carried by phonons below 48 cm⁻¹, and nine tenths below 116, in a spectrum that reaches 2624 and whose widest gap runs from 1103 to 2542. Half is carried by free paths of over 1.6 nm, in modes that hold 0.94% of the heat capacity. Half is carried by phonons that are faster than 1.9 km/s, and half by those that live longer than 0.75 ps. These medians follow whichever modes still carry the heat, so more scattering can raise them.", "By frequency, in steps of 20 cm⁻¹ from zero, the shares of the heat are 4, 39, 24, 10, 9, 4 and 5%, with 4% above 140. By branch, counted from the lowest at each wavevector, the first 6 carry 11, 29, 12, 18, 1 and 2%, and the other 78 together 26%.", "These are the 8 modes with the largest shares of the heat on this mesh of 225 wavevectors, each with its number of equivalent wavevectors, its frequency, speed and lifetime, and their joint share: branch 2 at q = (1/5, 0, 0), ×6, 23 cm⁻¹, 2.8 km/s, 4.3 ps, 15.8%; branch 4 at q = (0, 0, 1/3), ×2, 38 cm⁻¹, 3.3 km/s, 3.6 ps, 9.1%; branch 1 at q = (1/5, 0, 0), ×6, 18 cm⁻¹, 2.2 km/s, 1.9 ps, 4.1%; branch 4 at q = (0, 1/5, 1/3), ×6, 50 cm⁻¹, 3.1 km/s, 0.61 ps, 2.9%; branch 4 at q = (1/5, 0, 1/3), ×6, 50 cm⁻¹, 2.8 km/s, 0.75 ps, 2.9%; branch 3 at q = (1/5, 0, 0), ×6, 32 cm⁻¹, 3.8 km/s, 0.36 ps, 2.4%; branch 1 at q = (0, 1/5, 1/3), ×6, 27 cm⁻¹, 1.9 km/s, 1.2 ps, 2.2%; branch 2 at q = (1/5, 0, 1/3), ×6, 29 cm⁻¹, 2.2 km/s, 0.85 ps, 2.0%. The modes nearest Γ also stand for the longer waves that the mesh misses, so their shares, and those of the lowest frequencies, depend on the mesh. The four-phonon rates are sampled at random, so the lifetime and share of a mode that is scattered mostly that way can be far off.", "It would be 11% higher without four-phonon scattering, 2% higher with one isotope of each element, and the same by relaxation times. Tunnelling between modes gives 81% of it, or 0.49 W/(m K), which is left out of the shares of the heat above. Our own correction for the longest sound waves, which phono3py's mesh samples poorly, gives 4% of the conductivity. In grains of 100 nm, whose walls scatter every phonon, it is 0.60 W/(m K), or 98% as much. That includes 0.49 W/(m K) of tunnelling, which was calculated again with the walls' scattering added to the modes' widths. Of the heat in those grains, tunnelling aside, half is carried below 49 cm⁻¹ and nine tenths below 118, and the lowest three branches carry 52%. With tunnelling, the conductivity within such a grain is 0.56 W/(m K) along a, 0.56 along b and 0.68 along c. Tunnelling isn't calculated again for the mean values without four-phonon scattering and with one isotope of each element, but is held at 0.49 W/(m K).", "By the fitted force constants, the lowest optical mode at Γ is 39 cm⁻¹, moving the atoms mostly perpendicular to c, with 80% of its kinetic energy on B (59% on B2 and 22% on B1) and 20% on H (14% on H2); and the lowest mode of the waves that double the cell, at q = (1/2, 0, 1/2), is 20 cm⁻¹, moving the atoms mostly perpendicular to c, with 46% of its kinetic energy on B (33% on B2 and 12% on B1), 42% on K and 11% on H. Under 40 cm⁻¹ the fit can be off by tens of cm⁻¹, and can hide a weak instability. A mode can be low because its atoms are heavy, so these shares needn't show which atom is held most loosely.", "At 300 K its phonons are strongly damped. Heat then also shifts their frequencies, which is left out, and can change the value by a third or more. Hydrogen's zero-point motion is large, and its effect on the force constants is left out. In our test, r²SCAN gave LiH 1.5 times its measured conductivity, and NaH 3 times a pressed pellet's.", "In its harmonic spectrum, by frozen waves, a mode at Γ or on the zone's boundary is too soft, beside the calculation's noise, to be sure of its frequency or that it's real."]}, "run_times": {"this_property": ["Drawing of randomly displaced supercells: 3 s on 4 vCPUs (AMD EPYC).", "r²SCAN single point, 54 runs: from 4 s (84 atoms, 4 k-points) to 17 s (140 atoms, 2×2×2 k-mesh) on 16 vCPUs (AMD EPYC), summing to 7.6 min.", "r²SCAN DFPT permittivity and Born charges with their ground state (28 atoms, 32 k-points, further k-points of its own for the field's response): 10 s on 16 vCPUs (AMD EPYC).", "phono3py and FourPhonon, phonon Boltzmann transport with three-phonon scattering and randomly sampled four-phonon processes, after a fit of force constants to given forces (28 atoms, 225 three-phonon q-points): 5.6 min on 16 vCPUs (AMD EPYC).", "Together these used 3.6 vCPU-hours."]}}